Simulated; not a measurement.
{"series": "O K edges: perfect cells of amorphous In–Ga–Zn oxides with In:Zn = 1:2", "what_changes": "Ga's share of the cations, and the rate of cooling where the members' names differ in it", "about": "These values are gathered from the members' own records, and the series may have further members that aren't given here. A pair of members is compared in the methods that have both. The methods disagree on it if two put it in opposite orders, each by more than any stated margin, and it's otherwise too close to tell if one is within that margin. Signs are counted likewise. A percentage is null where the mean size is within the margin. Agreement between methods doesn't show that they're right.", "quantities": [{"quantity": "the mean over a film of the edge of an O drawn at random, in eV", "methods_and_checks": ["Plane-wave PAW DFT in VASP 6.6.1, with the potentials In_d, Ga_d_GW, Zn, O and H, at 450 eV, in a periodic amorphous cell of about 72 metal atoms, made self-consistent at the one k-point (¼, ¼, ¼). Each run begins with a rough one in PBEsol, which in a charged cell gives a BRMIX warning, as it starts from neutral atoms. Every run is a single point at a structure that r²SCAN relaxed in our DFT code, in a cell that a learned potential had quenched. The O K edge is the absorption of X-rays by one O's 1s electron, in the dipole approximation, as the mean of three polarisations. The cell is made self-consistent, without spin, with a whole 1s electron or half of one taken from that O and from the cell, in the meta-GGA r²SCAN or LAK. With that density held, the empty levels are found at four special k-points. A line's energy is its level, plus the cost in total energy of the whole hole in the same functional, plus one constant for each method, which puts crystalline ZnO's highest peak at 537.6 eV, the median of seven published spectra, which span 1.1 eV. Lines are Gaussians, 1 eV wide at half height, and there are no vibrations or excitations of a second electron. Everything is for 528 to 548 eV. The edge is where the cross-section first reaches 0.25 Mb, the mean energy is weighted by it, and a peak is a maximum that stands out by 3% of the highest. An initial-state shift is the depth of r²SCAN's 1s level with no hole, less the mean in the perfect cell. The O were drawn at random. In, Ga and Zn count as bonded to O within 2.65, 2.35 and 2.5 Å, and to H within 2.45, 2.2 and 2.25, and H to O within 1.3. At three sites in r²SCAN with a whole hole, a 3×3×3 mesh in place of the four k-points changed the cross-section by 1% on average, and moved the edge and peaks by at most 0.1 eV, though a faint peak can come or go. No larger cell was tried, and no second code has repeated a spectrum. Six measured peaks of crystalline β-Ga₂O₃, In₂O₃ and Mg(OH)₂ were compared with our nearest ones. On the scale that we had fixed beforehand, from the highest peaks of ZnO and MgO, r²SCAN's with a whole hole were 1.0 eV off on average, or 30% of the peaks' spacing, which misses our bar of 15%. That matched different peaks of MgO, so after seeing the spectra we set the scale here on ZnO alone. On it the miss is 0.5 eV (15%) with a whole hole in either functional, which is no fresh test. Half a hole does as well on the oxides, but gives no separate first peak in the hydroxide. The heights weren't checked, and we found no measured spectrum of a film like these or of a defect. The methods share their atoms, so they can agree on a difference that is only the sample's scatter."], "members": [{"member": "In:Ga:Zn = 1:0:2, cooled at 10 K/ps", "note": "Over 56 values, with a standard error of about 0.04.", "r²SCAN, whole hole": 531.75, "r²SCAN, half a hole": 531.56, "LAK, whole hole": 531.7}, {"member": "In:Ga:Zn = 1:1:2, cooled at 30 K/ps", "note": "Over 64 values, with a standard error of about 0.06.", "r²SCAN, whole hole": 532.07, "r²SCAN, half a hole": 532.01, "LAK, whole hole": 532.0}, {"member": "In:Ga:Zn = 1:3:2, cooled at 10 K/ps", "note": "Over 64 values, with a standard error of about 0.06.", "r²SCAN, whole hole": 532.41, "r²SCAN, half a hole": 532.43, "LAK, whole hole": 532.34}], "agreement": {"margin": 0.09, "all methods": {"on_each_member's_sign": {"agree": 3, "disagree": 0}, "on_each_pair's_order": {"agree": 3, "disagree": 0}}, "r²SCAN, half a hole against r²SCAN, whole hole": {"on_each_member's_sign": {"agree": 3, "disagree": 0}, "on_each_pair's_order": {"agree": 3, "disagree": 0}, "mean_difference": -0.0767, "mean_absolute_difference_as_percent_of_the_mean_size": 0.0, "mean_absolute_difference_in_changes_between_members_as_percent_of_their_mean_size": 31.8}, "LAK, whole hole against r²SCAN, whole hole": {"on_each_member's_sign": {"agree": 3, "disagree": 0}, "on_each_pair's_order": {"agree": 3, "disagree": 0}, "mean_difference": -0.0633, "mean_absolute_difference_as_percent_of_the_mean_size": 0.0, "mean_absolute_difference_in_changes_between_members_as_percent_of_their_mean_size": 3.0}}}, {"quantity": "the mean over a film of the mean energy of an O drawn at random, in eV", "methods_and_checks": ["Plane-wave PAW DFT in VASP 6.6.1, with the potentials In_d, Ga_d_GW, Zn, O and H, at 450 eV, in a periodic amorphous cell of about 72 metal atoms, made self-consistent at the one k-point (¼, ¼, ¼). Each run begins with a rough one in PBEsol, which in a charged cell gives a BRMIX warning, as it starts from neutral atoms. Every run is a single point at a structure that r²SCAN relaxed in our DFT code, in a cell that a learned potential had quenched. The O K edge is the absorption of X-rays by one O's 1s electron, in the dipole approximation, as the mean of three polarisations. The cell is made self-consistent, without spin, with a whole 1s electron or half of one taken from that O and from the cell, in the meta-GGA r²SCAN or LAK. With that density held, the empty levels are found at four special k-points. A line's energy is its level, plus the cost in total energy of the whole hole in the same functional, plus one constant for each method, which puts crystalline ZnO's highest peak at 537.6 eV, the median of seven published spectra, which span 1.1 eV. Lines are Gaussians, 1 eV wide at half height, and there are no vibrations or excitations of a second electron. Everything is for 528 to 548 eV. The edge is where the cross-section first reaches 0.25 Mb, the mean energy is weighted by it, and a peak is a maximum that stands out by 3% of the highest. An initial-state shift is the depth of r²SCAN's 1s level with no hole, less the mean in the perfect cell. The O were drawn at random. In, Ga and Zn count as bonded to O within 2.65, 2.35 and 2.5 Å, and to H within 2.45, 2.2 and 2.25, and H to O within 1.3. At three sites in r²SCAN with a whole hole, a 3×3×3 mesh in place of the four k-points changed the cross-section by 1% on average, and moved the edge and peaks by at most 0.1 eV, though a faint peak can come or go. No larger cell was tried, and no second code has repeated a spectrum. Six measured peaks of crystalline β-Ga₂O₃, In₂O₃ and Mg(OH)₂ were compared with our nearest ones. On the scale that we had fixed beforehand, from the highest peaks of ZnO and MgO, r²SCAN's with a whole hole were 1.0 eV off on average, or 30% of the peaks' spacing, which misses our bar of 15%. That matched different peaks of MgO, so after seeing the spectra we set the scale here on ZnO alone. On it the miss is 0.5 eV (15%) with a whole hole in either functional, which is no fresh test. Half a hole does as well on the oxides, but gives no separate first peak in the hydroxide. The heights weren't checked, and we found no measured spectrum of a film like these or of a defect. The methods share their atoms, so they can agree on a difference that is only the sample's scatter."], "members": [{"member": "In:Ga:Zn = 1:0:2, cooled at 10 K/ps", "note": "Over 56 values, with a standard error of about 0.03.", "r²SCAN, whole hole": 538.4, "r²SCAN, half a hole": 538.56, "LAK, whole hole": 538.37}, {"member": "In:Ga:Zn = 1:1:2, cooled at 30 K/ps", "note": "Over 64 values, with a standard error of about 0.03.", "r²SCAN, whole hole": 538.55, "r²SCAN, half a hole": 538.84, "LAK, whole hole": 538.51}, {"member": "In:Ga:Zn = 1:3:2, cooled at 10 K/ps", "note": "Over 64 values, with a standard error of about 0.03.", "r²SCAN, whole hole": 538.68, "r²SCAN, half a hole": 539.06, "LAK, whole hole": 538.64}], "agreement": {"margin": 0.05, "all methods": {"on_each_member's_sign": {"agree": 3, "disagree": 0}, "on_each_pair's_order": {"agree": 3, "disagree": 0}}, "r²SCAN, half a hole against r²SCAN, whole hole": {"on_each_member's_sign": {"agree": 3, "disagree": 0}, "on_each_pair's_order": {"agree": 3, "disagree": 0}, "mean_difference": 0.277, "mean_absolute_difference_as_percent_of_the_mean_size": 0.1, "mean_absolute_difference_in_changes_between_members_as_percent_of_their_mean_size": 78.6}, "LAK, whole hole against r²SCAN, whole hole": {"on_each_member's_sign": {"agree": 3, "disagree": 0}, "on_each_pair's_order": {"agree": 3, "disagree": 0}, "mean_difference": -0.0367, "mean_absolute_difference_as_percent_of_the_mean_size": 0.0, "mean_absolute_difference_in_changes_between_members_as_percent_of_their_mean_size": 3.6}}}]}